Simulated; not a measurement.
{"formula": "SrMgSbI", "space_group": "R-3m", "property": "one free layer's structure and bands, and the energy to peel it off the crystal", "method": {"name": "r²SCAN+rVV10, with HSE06 for the gap that is marked so", "program": "dft", "known_error": "In our tests its exfoliation energies lay within the wide scatter of measurements for three crystals and 35% under the one measurement for a fourth, the gaps of 11 monolayers were on average a fifth narrower than tunnelling spectra give on a substrate (which itself narrows them), and the ionisation energies of three dichalcogenides were within 0.15 eV of the usual values on a substrate, so that with the narrow gaps their affinities came out 0.4 to 0.6 eV too large, while wide-gap BN's ionisation energy was 1.5 eV too small. Those tests were all without HSE06."}, "notes": ["The layer's other figures leave out spin–orbit coupling.", "The shortest contact between the crystal's layers is I–I.", "The layer was relaxed with about 14 Å of vacuum between its images, keeping its symmetry, and wasn't tested for distortions or unstable vibrations. Its cell is converged to about 0.3% by its stress, with any steps made between relaxations in fixed cells.", "The space group and the ground state are the bulk crystal's, as are the sizes of the errors in the later notes, though their warnings about the method hold for the layer too.", "The remaining notes are on the crystal's structure and ground state.", "The gap in r²SCAN+rVV10 is typically 20 to 30% too narrow, by our tests.", "With spin–orbit coupling a gap in r²SCAN+rVV10 is usually too narrow, so it needn't be nearer the real one than the gap without."], "caution": "Some of these results are doubtful; see the notes after them.", "values": {"exfoliation_energy_meV_per_Å2": 10.6, "exfoliation_energy_meV_per_atom": 25, "layer_band_gap_eV": 1.85, "layer_gap_is_direct": false, "layer_least_direct_gap_eV": 2.41, "layer_valence_top_at": "Γ", "layer_conduction_bottom_at": "M", "layer_band_gap_hse06_eV": 2.07, "layer_band_gap_with_spin_orbit_eV": 1.65, "layer_ionisation_energy_eV": 5.51, "layer_electron_affinity_eV": 3.66, "layer_magnetic_order": "none", "layer_thickness_between_outermost_nuclei_Å": 11.49, "layer_strain_when_freed_percent": 0.0, "layer_spacing_in_the_crystal_Å": 14.82, "shortest_contact_between_layers_Å": 4.32}, "structure": {"free_layer": {"layer_group_in_its_standard_setting": "p-3m1", "cell": {"a": 4.714, "b": 4.714, "gamma": 120.0}, "columns": ["element", "x", "y", "height_Å"], "atoms": [["Sr", 0.0, 0.0, -3.924], ["Sr", 0.0, 0.0, 3.924], ["Mg", 0.3333, 0.6667, -0.996], ["Mg", 0.6667, 0.3333, 0.996], ["Sb", 0.6667, 0.3333, -1.899], ["Sb", 0.3333, 0.6667, 1.899], ["I", 0.3333, 0.6667, -5.743], ["I", 0.6667, 0.3333, 5.743]], "relaxed_in": "r²SCAN+rVV10"}, "bulk_crystal": {"cell": {"a": 4.714, "c": 44.465}, "sites": [["Sr", "6c", 0, 0, 0.0882], ["Mg", "6c", 0, 0, 0.3109], ["Sb", "6c", 0, 0, 0.376], ["I", "6c", 0, 0, 0.2044]], "relaxed_in": "r²SCAN+rVV10", "starting_structure": "a calculated one from the Alexandria database"}}, "ground_state": {"method": "r²SCAN+rVV10", "program": "dft", "energy_above_hull_meV_per_atom": 8, "magnetic_order": "none"}, "notes_on_the_results": {"notes": ["Where the edges lie is less sure than the gap, since other valleys may come close.", "In HSE06, by the DFT code, at the same positions and without spin–orbit coupling, the layer's gap is 2.07 eV, indirect by 0.47 eV. The crystal's gap in HSE06 is 2.03 eV.", "In the DFT code's r²SCAN+rVV10, the layer's gap is 1.65 eV with spin–orbit coupling and 1.85 eV without."]}, "run_times": {"this_property": ["r²SCAN+rVV10 single point, 8 runs (8 atoms): from 7 s to 16 s (both of those: 25 k-points, cell with vacuum) on 4 vCPUs (Intel Xeon), summing to 91 s.", "r²SCAN+rVV10 relaxation in a fixed cell, 2 runs (8 atoms, 25 k-points, cell with vacuum, 5 steps): 12 to 21 s each on 4 vCPUs (Intel Xeon).", "r²SCAN+rVV10 single point with band energies, 4 runs (8 atoms, 25 k-points, cell with vacuum): from 13 s (bands at 27 k-points) to 21 s (bands at 16 k-points) on 4 vCPUs (Intel Xeon), summing to 69 s.", "HSE06 single point with band energies, 2 runs (8 atoms): 21 s (25 k-points, bands at 3 k-points, cell with vacuum) and 32 s (49 k-points, bands at 2 k-points) on 16 vCPUs (Intel Xeon).", "r²SCAN+rVV10+SOC single point with band energies, 2 runs (8 atoms, 25 k-points, cell with vacuum): 9 s (bands at 7 k-points) and 12 s (with a search for the band edges over many further k-points) on 16 vCPUs (Intel Xeon).", "Together these used 33 vCPU-minutes."]}}